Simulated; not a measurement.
{"formula": "C6H14Cl2Na2O9S2", "space_group": "C2/c", "property": "band gap under pressure", "method": {"name": "r²SCAN+rVV10, from cells of slightly less and more volume with the shape and atoms relaxed, at 0 K", "program": "dft", "known_error": "In our tests of r²SCAN on nine mostly stiff crystals without moments, the gap's dE/d ln V was on average 1.0 eV from the measured one and its dE/dP 7 meV per GPa, though a soft crystal's error per GPa can be many times that."}, "notes": ["The remaining notes are on the crystal's structure and ground state.", "The gap in r²SCAN+rVV10 is typically 20 to 30% too narrow, by our tests."], "caution": "Some of these results are doubtful; see the notes after them.", "structure": {"cell": {"a": 27.494, "b": 5.268, "c": 10.457, "beta": 102.4}, "sites": [["Na", "8f", 0.0448, 0.1097, 0.1296], ["H", "8f", 0.02, 0.2471, 0.8136], ["H", "8f", 0.0964, 0.3221, 0.742], ["H", "8f", 0.1274, 0.0344, 0.4667], ["H", "8f", 0.1609, 0.4436, 0.6772], ["H", "8f", 0.1601, 0.3209, 0.4536], ["H", "8f", 0.1822, 0.1243, 0.1729], ["H", "8f", 0.2226, 0.114, 0.6337], ["C", "8f", 0.1327, 0.2308, 0.5007], ["C", "8f", 0.1497, 0.2478, 0.6501], ["C", "8f", 0.194, 0.0727, 0.6883], ["O", "4e", 0, 0.8648, 0.25], ["O", "8f", 0.036, 0.2339, 0.4745], ["O", "8f", 0.0705, 0.3995, 0.2955], ["O", "8f", 0.0795, 0.3573, 0.9948], ["O", "8f", 0.1125, 0.17, 0.7161], ["S", "8f", 0.0752, 0.3874, 0.4385], ["Cl", "8f", 0.2231, 0.1032, 0.8592]], "relaxed_in": "r²SCAN+rVV10", "starting_structure": "a measured one from the Crystallography Open Database"}, "values": {"gap_slope_with_pressure_meV_per_GPa": null, "gap_slope_with_log_volume_eV": null, "least_direct_gap_slope_with_log_volume_eV": null, "hydrostatic_bulk_modulus_GPa": null}, "ground_state": {"method": "r²SCAN+rVV10", "program": "dft", "energy_above_hull_meV_per_atom": 166, "band_gap_eV": 5.42, "magnetic_order": "none"}, "notes_on_the_results": {"notes": ["Under pressure the structure rearranges, with atoms moving by up to 0.20 Å, so the numbers that follow may be far off, and don't count as results. With 2% less and more volume (steps of 0.02 in ln V), and the shape and atoms relaxed, the pressure changes by +0.26 and −0.23 GPa, which is a bulk modulus of 12.4 GPa. Each 1% of volume changes a by 0.48%, b by 0.17% and c by 0.14%, and the angles too. The r²SCAN+rVV10 gap changes by +133 meV when squeezed and by −104 meV when stretched. Those make no single slope. The squeezed side alone gives a dE/d ln V of −6.64 eV and the stretched side −5.20, and neither counts as a result. The least direct gap changes by +141 meV when squeezed and by −108 meV when stretched. Those make no single slope. The squeezed side alone gives a dE/d ln V of −7.06 eV and the stretched side −5.40, and neither counts as a result.", "Its elastic constants didn't settle whether the structure is mechanically stable, and these results are for it with its symmetry kept.", "The remaining notes are on the crystal's structure and ground state.", "Its volume ends 6% smaller than in the measured structure from which it began. The calculation leaves out thermal and zero-point expansion."]}, "run_times": {"this_property": ["r²SCAN+rVV10 relaxation in a fixed cell, 9 runs (70 atoms, 60 k-points): from 24 s (1 step) to 3.4 min (7 steps) on 16 vCPUs, summing to 14 min.", "r²SCAN+rVV10 single point with band energies, 3 runs (70 atoms, 15 k-points, bands at 28 k-points): 17 to 25 s each on 16 vCPUs (AMD EPYC), summing to 60 s.", "Together these used 4.1 vCPU-hours."]}}